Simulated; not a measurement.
{"formula": "Bi2OS2", "space_group": "Cmc2_1", "property": "infrared spectrum", "method": {"name": "r²SCAN, from the harmonic vibrations at Γ and the Born charges", "program": "dft", "known_error": "In our tests of r²SCAN on 200 measured infrared and Raman lines of 41 crystals, half of the frequencies were within 1.6% and nine in ten within 7%, soft ones worst, but no intensity was compared with a measurement."}, "notes": ["By symmetry, the optical modes are 5A2, seen in Raman spectra alone; and 9A1 + 4B1 + 9B2, seen in both Raman and infrared spectra.", "Only a few kinds of bond are examined in naming a mode's motion, so it may also stretch others.", "The lines are at their harmonic, transverse frequencies. Stability away from Γ wasn't calculated. Intensities are areas, averaged over directions and for a mole of the formula as it's written. A relative one has the largest as 100, and is null where symmetry forbids the line. Brackets give the direction of the field that is absorbed. Only the main shares of the kinetic energy are given.", "r²SCAN can greatly overstate the polar distortion of a salt of Pb or Bi, and the frequencies and the static permittivity may then be well off.", "The values leave out spin–orbit coupling.", "The remaining notes are on the crystal's structure and ground state.", "Without spin–orbit coupling, the gap in r²SCAN of a compound of Pb, Bi or Po can be far wider than the real one, as it is in PbTe and Bi₂Te₃.", "With spin–orbit coupling a gap in r²SCAN is usually too narrow, so it needn't be nearer the real one than the gap without."], "caution": "The crystal's structure or ground state is in some doubt; see the notes after the results.", "values": {"infrared_active_lines": 22, "strongest_line_cm-1": 97, "its_intensity_km_per_mol": 1862, "total_intensity_km_per_mol": 5665, "highest_polar_longitudinal_frequency_cm-1": 490, "lines": [{"frequency_cm-1": 38, "symmetry": "A2", "relative_intensity": null, "raman_active": true, "kinetic_energy": "Bi 100%"}, {"frequency_cm-1": 42, "symmetry": "A1 (∥ c)", "relative_intensity": 0, "raman_active": true, "kinetic_energy": "Bi 94%"}, {"frequency_cm-1": 48, "symmetry": "B2 (∥ b)", "relative_intensity": 6, "raman_active": true, "kinetic_energy": "Bi 82%"}, {"frequency_cm-1": 51, "symmetry": "A2", "relative_intensity": null, "raman_active": true, "kinetic_energy": "Bi 97%"}, {"frequency_cm-1": 58, "symmetry": "B1 (∥ a)", "relative_intensity": 1, "raman_active": true, "kinetic_energy": "Bi 98%"}, {"frequency_cm-1": 88, "symmetry": "B2 (∥ b)", "relative_intensity": 2, "raman_active": true, "kinetic_energy": "Bi 84%, S 15%"}, {"frequency_cm-1": 89, "symmetry": "A1 (∥ c)", "relative_intensity": 6, "raman_active": true, "kinetic_energy": "Bi 88%"}, {"frequency_cm-1": 97, "symmetry": "B1 (∥ a)", "relative_intensity": 100, "raman_active": true, "kinetic_energy": "S 74%, Bi 16%"}, {"frequency_cm-1": 106, "symmetry": "A1 (∥ c)", "relative_intensity": 0, "raman_active": true, "kinetic_energy": "Bi 98%"}, {"frequency_cm-1": 126, "symmetry": "B2 (∥ b)", "relative_intensity": 2, "raman_active": true, "kinetic_energy": "Bi 74%, S 25%"}, {"frequency_cm-1": 138, "symmetry": "B2 (∥ b)", "relative_intensity": 47, "raman_active": true, "kinetic_energy": "S 59%, Bi 25%, O 16%"}, {"frequency_cm-1": 148, "symmetry": "A1 (∥ c)", "relative_intensity": 0, "raman_active": true, "kinetic_energy": "S 94%"}, {"frequency_cm-1": 155, "symmetry": "A2", "relative_intensity": null, "raman_active": true, "kinetic_energy": "S 99%"}, {"frequency_cm-1": 163, "symmetry": "B2 (∥ b)", "relative_intensity": 12, "raman_active": true, "kinetic_energy": "S 63%, Bi 37%"}, {"frequency_cm-1": 176, "symmetry": "A1 (∥ c)", "relative_intensity": 42, "raman_active": true, "kinetic_energy": "S 80%"}, {"frequency_cm-1": 209, "symmetry": "B1 (∥ a)", "relative_intensity": 2, "raman_active": true, "kinetic_energy": "S 98%"}, {"frequency_cm-1": 210, "symmetry": "A1 (∥ c)", "relative_intensity": 0, "raman_active": true, "kinetic_energy": "S 88%"}, {"frequency_cm-1": 212, "symmetry": "A2", "relative_intensity": null, "raman_active": true, "kinetic_energy": "S 96%"}, {"frequency_cm-1": 238, "symmetry": "A1 (∥ c)", "relative_intensity": 2, "raman_active": true, "kinetic_energy": "S 90%"}, {"frequency_cm-1": 247, "symmetry": "B2 (∥ b)", "relative_intensity": 3, "raman_active": true, "kinetic_energy": "S 87%"}, {"frequency_cm-1": 263, "symmetry": "B2 (∥ b)", "relative_intensity": 0, "raman_active": true, "kinetic_energy": "S 80%, O 18%"}, {"frequency_cm-1": 275, "symmetry": "A1 (∥ c)", "relative_intensity": 5, "raman_active": true, "kinetic_energy": "O 79%"}, {"frequency_cm-1": 305, "symmetry": "B2 (∥ b)", "relative_intensity": 2, "raman_active": true, "kinetic_energy": "O 54%, S 43%"}, {"frequency_cm-1": 326, "symmetry": "B1 (∥ a)", "relative_intensity": 34, "raman_active": true, "kinetic_energy": "O 87%", "motion": "stretches Bi–O"}, {"frequency_cm-1": 331, "symmetry": "A2", "relative_intensity": null, "raman_active": true, "kinetic_energy": "O 98%", "motion": "stretches Bi–O"}, {"frequency_cm-1": 451, "symmetry": "A1 (∥ c)", "relative_intensity": 28, "raman_active": true, "kinetic_energy": "O 91%", "motion": "stretches Bi–O"}, {"frequency_cm-1": 466, "symmetry": "B2 (∥ b)", "relative_intensity": 8, "raman_active": true, "kinetic_energy": "O 96%", "motion": "stretches Bi–O"}]}, "structure": {"cell": {"a": 3.924, "b": 15.401, "c": 7.515}, "sites": [["Bi", "4a", 0, 0.0577, 0], ["Bi", "4a", 0, 0.3298, 0.1389], ["O", "4a", 0, 0.1005, 0.7203], ["S", "4a", 0, 0.2989, 0.5002], ["S", "4a", 0, 0.4545, 0.8685]], "relaxed_in": "r²SCAN", "starting_structure": "a calculated one from the Alexandria database"}, "ground_state": {"method": "r²SCAN", "program": "dft", "energy_above_hull_meV_per_atom": 33, "magnetic_order": "none"}, "notes_on_the_results": {"notes": ["The Born charges, as means over directions and each element's atoms, are 5.16 for Bi, −3.72 for O and −3.30 for S. A line's dipole needn't follow from the mean Born charges, since their principal values run from 3.51 to 6.34 for Bi, from −4.67 to −2.23 for O and from −4.67 to −1.98 for S.", "The remaining notes are on the crystal's structure and ground state.", "The crystal lies 33 meV per atom above another structure of this formula, one from the Materials Project in space group P4/nmm."]}, "run_times": {"this_property": ["r²SCAN DFPT Γ-point phonons, permittivity and Born charges with their ground state (10 atoms, 80 k-points, further k-points of its own for the field's response): 61 s on 16 vCPUs (AMD EPYC)."]}}